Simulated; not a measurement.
{"material": "amorphous Si₅₃Zn₃₁Zr₁₆ oxide", "family": "silicate glasses and oxynitrides", "design": {"base": "Si", "second": "Zr", "second_percent": 16, "third": "Zn", "third_percent": 31, "fourth": null, "fourth_percent": 0, "nitrogen": 0}, "nominal_atomic_percent": {"O": 62.83, "Si": 19.7, "Zn": 11.52, "Zr": 5.95}, "method": "One cell of this glass, which learned potentials quenched from the melt and DFT then relaxed. One cell's values scatter about the glass's. Springs kept the hot anions from pairing. So fast a quench leaves more disorder than a real glass has, and the composition may really crystallise or unmix. VASP then calculated the cells in r²SCAN+rVV10 at one k-point, without spin. A cell counts as relaxed if no force is over 0.15 eV/Å. A learned potential proposes how the ions follow a strain or a field, and directions in which it slides are pinned. That can leave one cell's modulus a fifth too high. The moduli are Voigt's averages, an upper bound. Neighbours are counted within 1.32 times the cation's usual distance to its three nearest anions, and their means are over the cations. The mean bond length averages each kind of bond's median. The formation energy is from the elements' crystals and molecules, whose runs had their own cutoff and k-meshes, with no correction. The electrons' responses are plain r²SCAN's. The spectrum is of independent electrons on a finer mesh, with the empty bands raised by HSE06's shift. Tauc's line is fitted where α is 30,000 to 200,000 per cm, and no gap is given where it ends well below the cells' lowest transitions. The index is at 633 nm, from ε∞ in a finite field, with that spectrum's dispersion.", "check_against_measurements": {"summary": "Against measurements on dense films and bulk glasses of oxides and oxynitrides, this method's mean error, and its root-mean-square error in a change, were: density 1% low and 5% (45 cases); Young's modulus 18% low and 21% (29 cases); index 1% high and 3% (34 cases); dielectric constant κ 3% low and 37% (76 cases); Tauc gap 13% low and 23% (31 cases, and 1 with no value). Over amorphous materials of all sorts, they were 1% high and 2% for 50 bond lengths, and 1% high and 13% for 53 coordination numbers. No formation energy or thermal conductivity was compared.", "properties": {"density": {"bar": "met", "least_change_taken_as_resolved": "12%"}, "Young's modulus": {"bar": "missed, with an error in a change of 21% (23% among films), against a bar of 11% and 64% for predicting no change", "least_change_taken_as_resolved": "26%"}, "refractive index": {"bar": "missed, with an error in a change of 4.1% among films, against a bar of 3.5% and 19% for predicting no change", "least_change_taken_as_resolved": "7%"}, "dielectric constant κ": {"bar": "missed, with an error in a change of 37% (45% among films), against a bar of 15% and 90% for predicting no change", "least_change_taken_as_resolved": "57%"}, "Tauc gap": {"bar": "missed, with an error in a change of 23%, against a bar of 9% and 39% for predicting no change", "least_change_taken_as_resolved": "26%"}, "mean bond length": {"bar": "missed, with an error in a change of 2.7% among films, against a bar of 2% and 22% for predicting no change", "least_change_taken_as_resolved": "4%"}, "mean coordination number": {"bar": "missed, with an error in a change of 13% (15% among films), against a bar of 10% and 69% for predicting no change", "least_change_taken_as_resolved": "17%"}}}, "atoms_in_the_cell": {"O": 64, "Si": 20, "Zn": 12, "Zr": 6}, "density_g_per_cm3": 3.702, "youngs_modulus_gpa": 79.282, "mean_coordination": 4.342, "mean_bond_length_angstrom": 1.833, "formation_energy_ev_per_atom": -2.718, "static_dielectric_constant": 10.22, "refractive_index": 1.732, "tauc_gap_ev": 5.557, "bulk_modulus_gpa": 60.461, "shear_modulus_gpa": 30.934, "electronic_dielectric_constant": 2.939, "hse06_gap_between_levels_at_gamma_ev": 4.782, "failures": [], "structure_from_the_learned_potential": {"cubic_cell_side_angstrom": 11.028, "positions_angstrom": {"O": [[3.321, 1.322, 2.437], [6.699, 2.01, 6.938], [3.864, 5.635, 4.38], [1.193, 10.254, 4.301], [2.459, 3.731, 2.811], [6.735, 6.317, 2.873], [7.257, 3.839, 3.052], [7.617, 10.853, 2.479], [5.659, 10.337, 0.655], [5.367, 9.222, 6.392], [0.54, 3.504, 5.816], [1.107, 5.632, 1.969], [4.215, 6.518, 1.816], [10.713, 5.71, 4.584], [6.642, 4.092, 10.504], [2.7, 9.321, 6.114], [2.492, 4.354, 0.049], [0.26, 0.561, 6.869], [3.706, 9.925, 8.413], [4.312, 6.938, 6.625], [1.399, 9.257, 10.872], [4.569, 3.069, 8.939], [9.873, 0.11, 3.621], [3.059, 2.231, 5.029], [8.905, 2.893, 0.377], [3.222, 1.513, 10.701], [8.103, 10.868, 10.892], [0.737, 2.869, 1.048], [9.061, 3.406, 7.948], [4.57, 0.446, 6.432], [0.06, 9.817, 8.743], [8.771, 7.863, 3.775], [0.894, 10.818, 1.824], [6.548, 1.733, 0.93], [5.569, 3.295, 4.786], [9.238, 5.53, 9.462], [2.687, 2.08, 7.643], [4.435, 8.355, 10.402], [1.711, 7.674, 4.156], [0.099, 8.555, 5.985], [6.799, 7.48, 0.216], [0.985, 1.707, 3.605], [6.584, 4.392, 7.87], [0.594, 1.302, 9.535], [7.293, 1.876, 9.528], [4.832, 5.607, 9.573], [3.83, 4.397, 6.739], [1.192, 7.556, 9.069], [9.916, 8.161, 10.462], [3.052, 9.039, 1.847], [7.996, 10.278, 5.218], [4.878, 3.906, 1.496], [9.255, 0.503, 8.543], [0.332, 8.361, 2.046], [1.82, 5.936, 6.203], [6.149, 8.731, 3.071], [6.653, 7.477, 7.901], [6.7, 7.29, 5.291], [9.361, 6.068, 1.544], [7.725, 1.609, 4.366], [0.349, 3.895, 9.171], [8.004, 3.856, 5.664], [6.773, 10.527, 8.587], [10.574, 5.546, 7.204]], "Si": [[5.798, 7.645, 6.581], [10.883, 0.367, 8.378], [5.636, 4.256, 9.184], [1.484, 8.912, 5.12], [2.558, 2.257, 3.517], [0.414, 0.238, 3.366], [8.274, 0.203, 3.904], [7.634, 3.353, 7.165], [10.079, 4.574, 8.475], [7.116, 7.599, 3.74], [1.511, 9.272, 1.483], [0.407, 5.03, 5.832], [0.249, 8.684, 9.839], [3.473, 5.716, 5.953], [1.636, 4.173, 1.443], [7.005, 0.127, 1.036], [7.191, 3.124, 4.458], [7.431, 2.735, 10.907], [7.894, 0.382, 9.354], [3.989, 10.019, 6.817]], "Zn": [[4.154, 5.289, 0.314], [6.657, 11.013, 6.61], [4.522, 2.089, 1.071], [1.876, 1.211, 0.955], [0.621, 7.245, 7.309], [10.527, 2.676, 10.566], [5.84, 7.273, 9.541], [2.693, 6.531, 3.024], [9.392, 8.955, 5.294], [5.205, 10.111, 9.696], [1.371, 1.89, 6.193], [2.871, 8.453, 9.38]], "Zr": [[2.359, 2.761, 9.407], [5.034, 8.352, 1.428], [5.457, 4.815, 3.11], [10.56, 6.748, 2.913], [8.626, 6.711, 10.93], [4.505, 2.541, 6.607]]}}, "structure_relaxed_by_dft": {"cubic_cell_side_angstrom": 10.938, "positions_angstrom": {"O": [[3.21, 1.326, 2.287], [6.607, 2.041, 6.845], [3.905, 5.541, 4.364], [1.328, 10.183, 4.229], [2.384, 3.747, 2.732], [6.652, 6.327, 2.843], [7.276, 3.878, 2.924], [7.525, 10.911, 2.58], [5.497, 10.445, 0.853], [5.375, 9.095, 6.556], [0.684, 3.421, 5.683], [1.003, 5.566, 1.822], [4.168, 6.509, 1.817], [10.659, 5.598, 4.518], [6.811, 4.316, 10.534], [2.788, 9.026, 5.938], [2.486, 4.386, 10.89], [0.195, 0.467, 6.851], [3.426, 9.924, 8.274], [4.416, 6.78, 6.663], [1.265, 9.113, 10.739], [4.551, 3.255, 9.308], [9.827, 10.823, 3.709], [3.009, 2.17, 4.859], [8.969, 2.912, 0.493], [3.354, 1.199, 10.463], [7.965, 10.853, 10.884], [0.888, 2.743, 0.846], [9.047, 3.301, 7.75], [4.501, 0.346, 6.231], [10.776, 9.519, 8.616], [8.702, 7.84, 3.735], [0.803, 10.688, 1.761], [6.532, 1.868, 0.986], [5.577, 3.131, 4.536], [9.317, 5.3, 9.428], [2.817, 2.052, 7.583], [4.361, 8.567, 10.327], [1.607, 7.53, 4.011], [0.132, 8.48, 5.884], [6.696, 7.524, 0.305], [0.868, 1.701, 3.486], [6.595, 4.401, 7.924], [0.493, 1.036, 9.532], [7.32, 2.043, 9.523], [4.939, 5.814, 9.537], [3.937, 4.258, 6.708], [1.157, 7.366, 9.004], [9.724, 7.862, 10.405], [2.952, 8.965, 1.799], [7.883, 10.271, 5.277], [4.804, 3.915, 1.386], [9.01, 0.374, 8.45], [0.2, 8.27, 2.0], [1.903, 5.847, 6.15], [6.078, 8.746, 3.127], [6.801, 7.389, 7.92], [6.716, 7.245, 5.294], [9.142, 5.908, 1.56], [8.043, 1.777, 4.382], [0.467, 3.651, 8.954], [7.797, 4.021, 5.615], [6.402, 10.666, 8.699], [10.564, 5.432, 7.113]], "Si": [[5.876, 7.532, 6.634], [10.655, 0.192, 8.34], [5.679, 4.407, 9.251], [1.504, 8.775, 4.987], [2.43, 2.242, 3.372], [0.417, 0.182, 3.32], [8.258, 0.261, 3.977], [7.554, 3.379, 7.098], [10.096, 4.414, 8.351], [7.053, 7.589, 3.734], [1.408, 9.135, 1.438], [0.495, 4.947, 5.748], [0.115, 8.43, 9.758], [3.554, 5.603, 5.951], [1.602, 4.137, 1.313], [6.902, 0.242, 1.138], [7.244, 3.173, 4.34], [7.481, 2.861, 10.934], [7.69, 0.461, 9.355], [3.927, 9.857, 6.742]], "Zn": [[4.083, 5.394, 0.253], [6.585, 10.89, 6.692], [4.495, 2.073, 1.009], [1.88, 1.0, 0.757], [0.608, 7.186, 7.218], [10.445, 2.488, 10.412], [5.827, 7.622, 9.484], [2.648, 6.371, 2.99], [9.341, 8.956, 5.225], [4.627, 10.573, 9.796], [1.337, 1.819, 6.303], [2.777, 8.405, 9.326]], "Zr": [[2.509, 2.747, 9.347], [5.002, 8.372, 1.443], [5.418, 4.791, 2.999], [10.395, 6.641, 2.857], [8.383, 6.41, 10.832], [4.492, 2.408, 6.242]]}}, "run_times": ["melt and quench on the learned potential PET-MAD-S 1.6 (with VASP's single points, to correct its pressure), 6 runs (100 to 102 atoms): 3,096 to 11,561 s each on 4 vCPUs (AMD EPYC, Intel Xeon).", "r²SCAN+rVV10 relaxation in VASP, 6 runs (100 to 102 atoms): 821 to 1,945 s each on 16 vCPUs (AMD EPYC, Intel Xeon).", "r²SCAN response to a field in VASP, 4 runs (100 to 102 atoms): 1,088 to 3,274 s each on 16 vCPUs (AMD EPYC, Intel Xeon).", "r²SCAN response to a field in VASP (again, by damped steps, as the Born charges had missed their sum rule) (102 atoms): 3,905 s on 16 vCPUs (AMD EPYC).", "r²SCAN+rVV10 force constants in VASP, 4 runs (100 to 102 atoms): 1,039 to 1,553 s each on 16 vCPUs (AMD EPYC).", "r²SCAN+rVV10 elastic constants in VASP, 6 runs (100 to 102 atoms): 1,652 to 3,246 s each on 16 vCPUs (AMD EPYC, Intel Xeon).", "HSE06 levels in VASP, 4 runs (100 to 102 atoms): 237 to 284 s each on 16 vCPUs (AMD EPYC, Intel Xeon).", "r²SCAN optical spectrum in VASP, 4 runs (100 to 102 atoms): 451 to 1,271 s each on 16 vCPUs (AMD EPYC, Intel Xeon)."]}